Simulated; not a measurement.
{"formula": "SrCu6Sb4", "space_group": "P-6", "property": "electric field gradients and quadrupole couplings", "method": {"name": "r²SCAN", "program": "dft", "known_error": "In our tests on 74 crystals, 83 quadrupole couplings of various elements lay typically 10% from the measured ones, and within 25% four times in five, though small ones can be far off."}, "notes": ["The gradients are for atoms at rest. Vzz is the tensor's principal value of largest size. A coupling is the size of eQVzz/h, for the isotope's tabulated quadrupole moment Q (Stone, IAEA, INDC(NDS)-0833, 2021). A site's number counts its element's sites in the structure's order.", "Spin–orbit coupling is left out, which can move the gradients at and beside Sb. In our tests it moved some heavy elements' by next to nothing, and Bi's in Bi₂Se₃ by over half."], "caution": "Some of these results are doubtful; see the notes after them.", "values": {"sites": {"Sr": {"Vzz_1e21_V_per_m2": -0.71, "asymmetry": 0.0, "isotope": "87Sr", "quadrupole_coupling_size_MHz": 5.24, "highest_NQR_line_MHz": 0.874}, "Cu1": {"Vzz_1e21_V_per_m2": -0.37, "asymmetry": 0.01, "Vzz_axis": "at right angles to c", "isotope": "63Cu", "quadrupole_coupling_size_MHz": 1.95, "highest_NQR_line_MHz": 0.975}, "Cu2": {"Vzz_1e21_V_per_m2": 1.64, "asymmetry": 0.11, "Vzz_axis": "at right angles to c", "isotope": "63Cu", "quadrupole_coupling_size_MHz": 8.75, "highest_NQR_line_MHz": 4.38}, "Sb1": {"Vzz_1e21_V_per_m2": -6.88, "asymmetry": 0.0, "isotope": "121Sb", "quadrupole_coupling_size_MHz": 90.3, "highest_NQR_line_MHz": 27.1}, "Sb2": {"Vzz_1e21_V_per_m2": 12.1, "asymmetry": 0.57, "isotope": "121Sb", "quadrupole_coupling_size_MHz": 159, "highest_NQR_line_MHz": 45.3}}}, "structure": {"cell": {"a": 7.618, "c": 4.129}, "sites": [["Sr", "1a", 0, 0, 0], ["Cu", "3j", 0.4938, 0.1159, 0], ["Cu", "3k", 0.1088, 0.4118, 0.5], ["Sb", "1c", "1/3", "2/3", 0], ["Sb", "3k", 0.3758, 0.2814, 0.5]], "relaxed_in": "r²SCAN", "starting_structure": "a calculated one from the Alexandria database"}, "ground_state": {"method": "r²SCAN", "program": "dft", "energy_above_hull_meV_per_atom": 126, "magnetic_order": "none"}, "notes_on_the_results": {"notes": ["By Löwdin's projections, Cu1's d orbitals hold 9.77 electrons, and dxy + dx²−y² − (dxz + dyz)/2 − dz² is −0.04, with z along the axis of Vzz; Cu2's d orbitals hold 9.76 electrons, and dxy + dx²−y² − (dxz + dyz)/2 − dz² is 0.00, with z along the axis of Vzz. These counts move charge from anions to cations, so they compare only between sites with like neighbours, and to about 0.03 electron. A positive imbalance makes Vzz more positive, but uneven p orbitals, which aren't counted, often outweigh it.", "At Sr, Sb1 and Sb2, a coarser mesh of k-points may change the gradient by up to a quarter, or by 0.04 × 10²¹ V/m² where it is small."]}, "run_times": {"this_property": ["r²SCAN single point with electric field gradients (11 atoms, 1,200 k-points): 39 s on 16 vCPUs (Intel Xeon).", "r²SCAN single point with electric field gradients (11 atoms, 588 k-points): 85 s on 4 vCPUs (Intel Xeon).", "r²SCAN single point (11 atoms, 588 k-points): 74 s on 4 vCPUs (Intel Xeon).", "Together these used 21 vCPU-minutes."]}}